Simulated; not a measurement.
{"formula": "RbLiBrCl", "space_group": "Cmcm", "property": "Bader charges", "method": {"name": "r²SCAN+rVV10, with Bader's analysis of the density", "program": "our DFT code", "known_error": "In our tests on over 100 crystals, our DFT code's and VASP's mean charges of an element differed by 0.01 e in the median, and by about 0.3 e at most, in perchlorates, where our DFT code's match a calculation with all the electrons."}, "notes": ["A Bader charge is not an oxidation state: in a salt it's usually smaller, and in an alloy it also counts how the atoms share the space.", "Our own script averages the atoms' charges, and gives any maximum of the density on a bond between two like atoms of a non-metal or metalloid to those atoms.", "The remaining notes are on the crystal's structure and ground state.", "The gap of a halide in r²SCAN+rVV10 is typically 25 to 35% too narrow, by our tests."], "structure": {"cell": {"a": 4.321, "b": 14.536, "c": 7.139}, "sites": [["Rb", "4c", 0, 0.3779, 0.25], ["Li", "4c", 0, 0.1022, 0.25], ["Br", "4c", 0, 0.6936, 0.25], ["Cl", "4a", 0, 0, 0]], "relaxed_in": "r²SCAN+rVV10", "starting_structure": "a calculated one, made by putting other elements into a structure from the Materials Project or the Crystallography Open Database and relaxing it with the learned potential PET-OMat"}, "values": {"mean_charges_e": {"Rb": 0.85, "Li": 0.9, "Br": -0.87, "Cl": -0.88}, "mean_basin_volumes_Å3": {"Rb": 27.7, "Li": 3.7, "Br": 46.1, "Cl": 34.7}}, "ground_state": {"method": "r²SCAN+rVV10", "program": "our DFT code", "energy_above_hull_meV_per_atom": 3, "magnetic_order": "none"}, "run_times": {"this_property": ["Our DFT code, r²SCAN+rVV10 single point with Bader charges (8 atoms, 162 k-points): 17 s on 4 vCPUs (Intel Xeon)."]}}